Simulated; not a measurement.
{"formula": "NaCa3RhO6", "space_group": "R-3c", "property": "electric field gradients and quadrupole couplings", "method": {"name": "r²SCAN", "program": "dft", "known_error": "In our tests on 74 crystals, none a known magnet or with a U, 83 quadrupole couplings lay typically 10% from the measured ones, but small ones can be far off, and in four salts with nearly degenerate d orbitals Fe's Mössbauer splittings were mostly 1.6 to 3 times too large."}, "notes": ["The gradients are for atoms at rest. Vzz is the tensor's principal value of largest size. A coupling is the size of eQVzz/h, for the isotope's tabulated quadrupole moment Q (Stone, IAEA, INDC(NDS)-0833, 2021).", "The remaining notes are on the crystal's structure and ground state.", "r²SCAN can choose the wrong magnetic order, or give one to a crystal that really has none."], "caution": "The crystal's structure or ground state is in some doubt; see the notes after the results.", "structure": {"cell": {"a": 9.174, "c": 11.124}, "sites": [["Na", "6a", 0, 0, 0.25], ["Ca", "18e", 0.3586, 0, 0.25], ["Rh", "6b", 0, 0, 0], ["O", "36f", 0.0304, 0.1898, 0.3997]], "relaxed_in": "r²SCAN", "starting_structure": "a guess, made by putting other elements into another crystal's structure, and relaxing or resizing it with learned potentials"}, "values": {"sites": {"Na": {"Vzz_1e21_V_per_m2": -1.42, "asymmetry": 0.21, "Vzz_axis": "at 40° to its shortest bond (to O)", "isotope": "23Na", "quadrupole_coupling_size_MHz": 3.57, "highest_NQR_line_MHz": 1.8}, "Ca": {"Vzz_1e21_V_per_m2": -2.74, "asymmetry": 0.36, "isotope": "43Ca", "quadrupole_coupling_size_MHz": 2.7, "highest_NQR_line_MHz": 0.571}, "Rh": {"Vzz_1e21_V_per_m2": 14.1, "asymmetry": 0.25}, "O": {"Vzz_1e21_V_per_m2": 8.93, "asymmetry": 0.33, "isotope": "17O", "quadrupole_coupling_size_MHz": 5.53, "highest_NQR_line_MHz": 1.62}}}, "ground_state": {"method": "r²SCAN", "program": "dft", "energy_above_hull_meV_per_atom": 0, "magnetic_order": "antiferromagnetic"}, "notes_on_the_results": {"notes": ["The gradients are those of the magnetic state, whose order, uneven filling of the orbitals or slight distortion can give a site a gradient or an asymmetry that the structure's symmetry forbids. Where it makes a site's atoms differ, the largest is given. Vzz runs from −2.74 to −1.95 at Ca and from +6.63 to +8.93 at O. An NQR line leaves out the hyperfine field of that order, which would split it.", "The remaining notes are on the crystal's structure and ground state.", "In its magnetic order, a distortion strains the crystal by up to 1.0% and shifts atoms by up to 0.05 Å, which is averaged out in the structure that is given.", "Without a U, the gap in r²SCAN of a compound with moments on an open d shell can be several times too narrow.", "The ground state leaves out spin–orbit coupling, which is strong on Rh, and can change or remove the moments, and with them the order and any gap."]}, "run_times": {"this_property": ["r²SCAN single point with electric field gradients (44 atoms, 250 k-points, spin-polarised): 69 s on 16 vCPUs (AMD EPYC)."]}}